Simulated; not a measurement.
{"formula": "GeSi2O6", "space_group": "C2/c", "property": "point defect", "of": {"defect": "Cl on O's site", "site": ["O", "8f", 0.1145, 0.1161, 0.5543]}, "method": {"name": "HSE06 supercell at one k-point, with the atoms held where r²SCAN left them after a search in PBEsol, and corrected for its size", "program": "VASP 6.6.1, with our DFT code for the band gap and the permittivities, and pydefect 0.10.1 for the correction"}, "notes": ["Only the nearest neighbours are listed, so longer bonds may be left out.", "The remaining notes are on the crystal's structure and ground state.", "The gap in r²SCAN is typically 20 to 30% too narrow, by our tests."], "caution": "Some of these results are doubtful; see the notes after them.", "structure": {"cell": {"a": 10.458, "b": 10.718, "c": 5.202, "beta": 120.38}, "sites": [["Ge", "4e", 0, 0.2088, 0.25], ["Si", "8f", 0.2117, 0.4201, 0.2928], ["O", "8f", 0.1145, 0.1161, 0.5543], ["O", "8f", 0.1092, 0.297, 0.1539], ["O", "8f", 0.1745, 0.4807, 0.5319]], "relaxed_in": "r²SCAN", "starting_structure": "a calculated one from the Alexandria database"}, "values": {"host_band_gap_eV": 6.63, "stable_charges": [1, 0, -1], "transition_levels": [{"charges": "+1/0", "above_valence_band_eV": 4.12, "below_conduction_band_eV": 2.51}, {"charges": "0/-1", "above_valence_band_eV": 4.51, "below_conduction_band_eV": 2.12}]}, "ground_state": {"method": "r²SCAN", "program": "our DFT code", "energy_above_hull_meV_per_atom": 42, "magnetic_order": "none"}, "notes_on_the_results": {"notes": ["Charges from +1 to −1 were calculated, in a supercell of 72 atoms whose images lie 10.5 Å apart. There, at one mean-value k-point, away from Γ, VASP relaxed 14 defect structures with PBEsol, and then, with r²SCAN, the best at each charge that the defect held. A relaxation stops, often at its first step in the second functional, once it is predicted to gain under 4 meV more in the first or 8 meV in the second, and that gain is counted. One that runs out of steps may have up to 50 meV left. The size correction (after Kumagai and Oba) uses a static permittivity of 3.7 to 5.1 by axis. Of three sites it is on the one that is lowest at a charge of +1, by 0.03 and 1.02 eV in PBEsol. Its other charges were started only there, and on another site its levels may differ.", "VASP then ran HSE06 on three of the defect's structures and on the perfect cell, with the atoms held. Those are the states that were stable in r²SCAN or might become so, and the hybrid hasn't tested any other charge. The valence-band top is the perfect cell's highest level, moved by r²SCAN's step from its k-point to the true top, and the gap of 6.6 eV is HSE06's by our DFT code.", "As the Fermi level rises through the gap, the defect's charge goes from +1 to 0, then −1. (+1/0) lies 4.12 eV above the valence-band top and 2.51 eV below the conduction-band bottom. (0/−1) lies 4.51 eV above the valence-band top and 2.12 eV below the conduction-band bottom.", "Counting from the valence-band top, the study from r²SCAN's energies, in the same gap, has (+1/0) at 4.00 eV; (0/−1) at 4.50 eV.", "At a charge of +1, it has 1 Si at 2.16 Å and 1 Ge at 2.25 Å, where O had 1 Si at 1.62 Å and 1 Ge at 1.74 Å, and lies 0.5 Å off the site. At a charge of 0, with one unpaired electron and 52% of the atoms' spin on one Ge, it has 1 Si at 2.01 Å, where O had 1 Si at 1.62 Å and 1 Ge at 1.74 Å (of which 1 Ge is now 3.30 Å away), and lies 0.5 Å off the site, and one Ge atom has moved 1.4 Å away from the defect's site. At a charge of −1, it has 1 Si at 2.00 Å, where O had 1 Si at 1.62 Å and 1 Ge at 1.74 Å (of which 1 Ge is now 3.51 Å away), and lies 0.5 Å off the site, and one Ge atom has moved 1.6 Å away from the defect's site.", "HSE06 often makes so wide a gap too narrow, by a few tenths of an eV or, in the widest, by over 2 eV, so levels may lie further from one edge or both than is given, and one just inside the true gap may be missed.", "The remaining notes are on the crystal's structure and ground state.", "The crystal's relaxation moved far from the starting structure."], "on_the_method": {"known_error": "Twenty donors' levels were 0.13 eV from measured ones on average, but the eight deeper than 0.1 eV were 0.3 off and the worst 1.2."}}, "run_times": {"this_property": ["Our DFT code, r²SCAN single point (18 atoms, 45 k-points): 8 s on 4 vCPUs (Intel Xeon 6975P-C).", "Our DFT code, HSE06 single point (18 atoms, 24 k-points): 36 s on 16 vCPUs (AMD EPYC).", "Our DFT code, r²SCAN single point with band energies (18 atoms, 90 k-points, bands at 4 k-points): 16 s on 4 vCPUs (AMD EPYC).", "Our DFT code, r²SCAN DFPT Γ-point phonons, permittivity and Born charges with their ground state (18 atoms, 45 k-points, further k-points of its own for the field's response): 29 s on 16 vCPUs (AMD EPYC).", "pydefect, finite-size charge corrections, 15 runs: 2 to 3 s each on 4 vCPUs (Intel Xeon), summing to 37 s.", "Its runs, timed or not, include those on the perfect crystal, and the semilocal search for the defect's structures."]}}